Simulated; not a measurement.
{"formula": "NaMgInCl6", "space_group": "P-31c", "property": "orbital make-up of the electronic states", "method": {"name": "r²SCAN+rVV10, with Löwdin's projections of the states", "program": "our DFT code", "known_error": "In our tests on 61 crystals, our DFT code and VASP agreed within 0.05 eV on a centre and 1 point on a share nine times in ten, but another choice of orbitals often changes a share by 10 to 60% of itself, and typically moves a centre by 0.1 eV, or by 0.3 for an early metal's d and 0.7 for a metal's p."}, "notes": ["Our DFT code projects the states on free atoms' orbitals, made orthogonal by Löwdin's method, and our own script averages over energy, so counts and shares are approximate.", "A shell's centre is the mean energy of the middle 80% of its filled states, over all its element's atoms, and its marks are the means around their 10% and 90% points. Its count includes its share of the bonds, so a formally empty shell has one too.", "Energies are from the valence-band top, and states are counted down to −17 eV. A shell may have gaps between its marks, so its centre is a mean and needn't be a level. Weight in a distant band can pull a mark far out, and the centre too.", "The shares of the highest filled and the lowest empty state are means over any states that are degenerate with them. Those within 0.3 eV can differ, since a flatter band nearby can outweigh that state.", "The rest of the states lies in shells that aren't named, such as most elements' outer s, or in no orbital, as between the atoms. Most metals' empty p shells aren't projected on, so their neighbours' counts and shares take in part of that weight.", "These states are calculated without spin–orbit coupling, which would split In 5p.", "The remaining notes are on the crystal's structure and ground state.", "The gap of a halide in r²SCAN+rVV10 is typically 25 to 35% too narrow, by our tests."], "values": {"filled_shells": {"In 5s": {"electrons_per_atom": 0.8, "centre_eV": -5.92, "lower_mark_eV": -14.1, "upper_mark_eV": -4.4}, "In 5p": {"electrons_per_atom": 1.4, "centre_eV": null, "lower_mark_eV": null, "upper_mark_eV": -1.9}, "Cl 3p": {"electrons_per_atom": 5.6, "centre_eV": -1.28, "lower_mark_eV": -3.0, "upper_mark_eV": -0.2}}, "shares_within_0.3_eV_of_the_valence_band_top_percent": {"Cl 3p": 99, "the rest": 1}, "shares_within_0.3_eV_of_the_conduction_band_bottom_percent": {"In 5s": 50, "Cl 3p": 32, "the rest": 18}, "shares_of_the_highest_filled_state_percent": {"Cl 3p": 100}, "shares_of_the_lowest_empty_state_percent": {"In 5s": 44, "Cl 3p": 25, "the rest": 31}}, "structure": {"cell": {"a": 6.422, "c": 12.085}, "sites": [["Na", "2b", 0, 0, 0], ["Mg", "2c", "1/3", "2/3", 0.25], ["In", "2d", "2/3", "1/3", 0.25], ["Cl", "12i", 0.0032, 0.3585, 0.1322]], "relaxed_in": "r²SCAN+rVV10", "starting_structure": "a calculated one from the Alexandria database"}, "ground_state": {"method": "r²SCAN+rVV10", "program": "our DFT code", "energy_above_hull_meV_per_atom": 0, "magnetic_order": "none"}, "notes_on_the_results": {"notes": ["Part of In 5p lies far down, among the s bands, which pull its lower mark down to −13.7 eV, and can pull its centre too, which comes out at −7.05 eV, so neither is given as a value."]}, "run_times": {"this_property": ["Our DFT code, r²SCAN+rVV10 single point with density of states (18 atoms, 75 k-points, 500-point k-mesh for the density of states): 26 s on 16 vCPUs (Intel Xeon)."]}}